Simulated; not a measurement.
{"formula": "Cd3GeO5", "space_group": "P4/nmm", "property": "spin–orbit splittings at the band edges", "method": {"name": "r²SCAN with spin–orbit coupling", "program": "dft", "known_error": "In our tests on 11 semiconductors with no atom heavier than tellurium, r²SCAN's split-off energies were typically 5% under the measured ones (in Carrier and Wei, arXiv:cond-mat/0403409), while its gaps are usually too narrow, and its spin splittings have had only one test against measurement (Sakano et al., arXiv:1205.3005)."}, "notes": ["The bands, and so the gap, were made self-consistent with spin–orbit coupling, with no atom moved.", "The crystal has an inversion, which with time reversal keeps every level twofold, so no band's spins are split.", "The remaining notes are on the crystal's structure and ground state.", "The gap of an oxide of Zn, Cd, In or tetravalent Sn in r²SCAN is often half the real one."], "values": {"r²SCAN_gap_without_the_coupling_eV": 1.02, "r²SCAN_gap_with_the_coupling_eV": 1.02, "valence_top_at": "Γ", "conduction_bottom_at": "Γ", "valence_spin_splitting_meV": 0, "valence_spin_splitting_coefficient_α_eV_Å": 0, "conduction_spin_splitting_meV": 0, "conduction_spin_splitting_coefficient_α_eV_Å": 0}, "structure": {"origin_choice": 2, "cell": {"a": 6.916, "c": 5.127}, "sites": [["Cd", "2c", 0.25, 0.25, 0.4647], ["Cd", "4d", 0, 0, 0], ["Ge", "2b", 0.75, 0.25, 0.5], ["O", "2c", 0.25, 0.25, 0.881], ["O", "8i", 0.25, 0.5519, 0.2871]], "relaxed_in": "r²SCAN", "starting_structure": "a guess, made by putting other elements into another crystal's structure, and relaxing or resizing it with learned potentials"}, "ground_state": {"method": "r²SCAN", "program": "dft", "energy_above_hull_meV_per_atom": 22, "magnetic_order": "none"}, "notes_on_the_results": {"notes": ["Without the coupling, neither edge is a threefold level that lies clear of the other bands, so no split-off energy is given."]}, "run_times": {"this_property": ["r²SCAN+SOC single point with band energies (18 atoms, 48 k-points, with a search for the band edges over many further k-points): 26 s on 16 vCPUs (Intel Xeon)."]}}